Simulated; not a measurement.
{"formula": "HgCdS2", "space_group": "Pmn2_1", "property": "point defect", "of": {"defect": "Fe on Cd's site"}, "method": {"name": "HSE06 supercell at one k-point, with the atoms held where r²SCAN+rVV10 left them after a search in PBEsol, and corrected for its size", "program": "VASP 6.6.1, with our DFT code for the band gap and the permittivities, and pydefect 0.10.1 for the correction", "known_error": "Twelve levels of V to Ni in five semiconductors, none an oxide or halide, lay 0.2 eV too near the valence band on average and up to 0.75."}, "notes": ["Charges from +4 to −2 were calculated, in a supercell of 48 atoms whose images lie 9.9 Å apart. There, at one mean-value k-point, away from Γ, VASP relaxed 33 defect structures with PBEsol, and then, with r²SCAN+rVV10, the best at each charge that the defect held. A relaxation stops, often at its first step in the second functional, once it is predicted to gain under 4 meV more in the first or 8 meV in the second, and that gain is counted. One that runs out of steps may have up to 50 meV left. The size correction (after Kumagai and Oba) uses a static permittivity of 12.4 to 14.1 by axis.", "Where Fe has a partly filled d or f shell, its levels are less sure, since its structures and spins are r²SCAN's, and a hybrid too can misplace such a shell.", "An electron that might trap itself beside it wasn't sought. Places off the site weren't searched at a charge of 0, and so small an ion may lie lower at one. Only the nearest neighbours are listed, so longer bonds may be left out.", "The remaining notes are on the crystal's structure and ground state.", "Without spin–orbit coupling, a narrow gap in r²SCAN+rVV10 of a compound of Sb, Te, Hg or Tl can be too wide as well as too narrow."], "values": {"host_band_gap_eV": 1.24, "stable_charges": [1, 0], "transition_levels": [{"charges": "+1/0", "above_valence_band_eV": 0.54, "below_conduction_band_eV": 0.7}]}, "structure": {"cell": {"a": 4.162, "b": 7.18, "c": 6.78}, "sites": [["Hg", "2a", 0, 0.0849, 0], ["Cd", "2a", 0, 0.4174, 0.4981], ["S", "2a", 0, 0.0846, 0.6222], ["S", "2a", 0, 0.4207, 0.1242]], "relaxed_in": "r²SCAN+rVV10", "starting_structure": "a calculated one from the Alexandria database"}, "ground_state": {"method": "r²SCAN+rVV10", "program": "our DFT code", "energy_above_hull_meV_per_atom": 25, "magnetic_order": "none"}, "notes_on_the_results": {"notes": ["VASP then ran HSE06 on two of the defect's structures and on the perfect cell, with the atoms held. Those are the states that were stable in r²SCAN or might become so, and the hybrid hasn't tested any other charge. The valence-band top is the perfect cell's highest level, moved by r²SCAN's step from its k-point to the true top, and the gap of 1.2 eV is HSE06's by our DFT code. These values leave out spin–orbit coupling, which narrows the ground state's gap by 0.02 eV.", "As the Fermi level rises through the gap, the defect's charge goes from +1 to 0. (+1/0) lies 0.54 eV above the valence-band top and 0.70 eV below the conduction-band bottom. No negative state was found to be stable in the gap.", "Counting from the valence-band top, the study from r²SCAN+rVV10's energies, in the same gap, has (+1/0) at 0.93 eV.", "At a charge of 0, with four unpaired electrons and 95% of the atoms' spin on one Fe, it has 4 S at 2.32 to 2.35 Å, where Cd had 4 S at 2.53 Å. At a charge of +1, with five unpaired electrons and 86% of the atoms' spin on one Fe, it has 4 S at 2.27 to 2.30 Å, where Cd had 4 S at 2.53 Å."]}, "run_times": {"this_property": ["Our DFT code, r²SCAN single point, 2 runs (8 atoms): 9 s (54 k-points) and 19 s (180 k-points) on 4 vCPUs (AMD EPYC).", "Our DFT code, r²SCAN single point with band energies (8 atoms, 128 k-points, bands at 142 k-points): 17 s on 16 vCPUs (AMD EPYC).", "Our DFT code, r²SCAN single point with band energies, 2 runs (8 atoms, bands at 4 k-points): 15 s (108 k-points) and 17 s (128 k-points) on 4 vCPUs (AMD EPYC).", "Our DFT code, HSE06 single point (8 atoms, 108 k-points): 58 s on 16 vCPUs (AMD EPYC).", "Our DFT code, r²SCAN DFPT Γ-point phonons, permittivity and Born charges with their ground state (8 atoms, 180 k-points, further k-points of its own for the field's response): 65 s on 16 vCPUs (AMD EPYC).", "pydefect, finite-size charge corrections, 37 runs: 2 to 5 s each on 4 vCPUs (AMD EPYC), summing to 86 s.", "Its runs, timed or not, include those on the perfect crystal, and the semilocal search for the defect's structures."]}}